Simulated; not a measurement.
{"formula": "Ca2GaNbO6", "space_group": "C2/m", "property": "elastic stiffness", "method": {"name": "r²SCAN, from the stresses under strains of about 1% with the atoms relaxed, at 0 K", "program": "dft", "known_error": "In our tests of r²SCAN on semiconductors and insulators without moments, the bulk modulus was typically 6% from the measured one (167 crystals), and the shear modulus 4%, mostly too high (57)."}, "notes": ["The constants are the independent ones, in Voigt's notation, with x along a and y in the plane of a and b.", "The first three moduli are a polycrystal's, as Hill's means of Reuss's and Voigt's bounds, and they give the sound speeds and the Debye temperature. The hydrostatic bulk modulus is a single crystal's, in the limit of zero pressure. The minimum conductivity is Cahill's estimate of what vibrations alone would carry in the same solid fully disordered, at high temperature, and isn't the crystal's.", "An elastically stable crystal can still have unstable vibrations.", "The remaining notes are on the crystal's structure and ground state.", "In a wide-gap oxide of Ti, V, Nb, Ta, Mo or W, the gap in r²SCAN is typically 0 to 15% below the measured edge of absorption, by our tests."], "structure": {"cell": {"a": 9.423, "b": 5.478, "c": 5.475, "beta": 125.27}, "sites": [["Ca", "4i", 0.2511, 0, 0.7659], ["Ga", "2a", 0, 0, 0], ["Nb", "2d", 0, 0.5, 0.5], ["O", "4i", 0.2507, 0, 0.3411], ["O", "8j", 0.0492, 0.2491, 0.7998]], "relaxed_in": "r²SCAN", "starting_structure": "a calculated one from the Alexandria database"}, "values": {"bulk_modulus_GPa": 183, "shear_modulus_GPa": 91.2, "young_modulus_GPa": 235, "poisson_ratio": 0.29, "elastically_stable": true, "elastic_constants_GPa": {"C11": 309, "C12": 104, "C13": 132, "C22": 312, "C23": 117, "C33": 332, "C44": 83.9, "C55": 96.1, "C66": 79.7, "C15": -11.3, "C25": -6.1, "C35": -20.1, "C46": 6.6}, "density_g_per_cm3": 4.88, "hydrostatic_bulk_modulus_GPa": 182, "bulk_modulus_bounds_GPa": [182, 184], "shear_modulus_bounds_GPa": [90.4, 92.0], "universal_anisotropy_index": 0.1, "bulk_over_shear_modulus": 2.01, "young_moduli_along_x_y_z_GPa": [244, 258, 255], "linear_compressibilities_along_x_y_z_per_TPa": [1.91, 1.98, 1.59], "longitudinal_sound_speed_km_per_s": 7.91, "transverse_sound_speed_km_per_s": 4.32, "mean_sound_speed_km_per_s": 4.82, "debye_temperature_K": 635, "minimum_lattice_thermal_conductivity_W_per_m_K": 1.8}, "ground_state": {"method": "r²SCAN", "program": "dft", "energy_above_hull_meV_per_atom": 18, "magnetic_order": "none"}, "run_times": {"this_property": ["r²SCAN relaxation in a fixed cell for the elastic constants, 9 runs (10 atoms, 162 k-points): from 6 s (1 step) to 14 s (4 steps) on 16 vCPUs (AMD EPYC), summing to 98 s."]}}